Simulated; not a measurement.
{"formula": "CaPtIn", "space_group": "Pnma", "property": "orbital make-up of the electronic states", "method": {"name": "r²SCAN, with Löwdin's projections of the states", "program": "our DFT code", "known_error": "In our tests on 61 crystals, our DFT code and VASP agreed within 0.05 eV on a centre and 1 point on a share nine times in ten, but another choice of orbitals often changes a share by 10 to 60% of itself, and typically moves a centre by 0.1 eV, or by 0.3 for an early metal's d and 0.7 for a metal's p."}, "notes": ["Our DFT code projects the states on free atoms' orbitals, made orthogonal by Löwdin's method, and our own script averages over energy, so counts and shares are approximate.", "A shell's centre is the mean energy of the middle 80% of its filled states, over all its element's atoms, and its marks are the means around their 10% and 90% points. Its count includes its share of the bonds, so a formally empty shell has one too.", "Energies are from the Fermi level, and states are counted down to −12 eV, or −17 for In 5s and In 5p. A shell may have gaps between its marks, so its centre is a mean and needn't be a level. Weight in a distant band can pull a mark far out, and the centre too.", "Densities of states are of both spins, and are converged to about 5%, except beside narrow peaks and in dips. Those at the Fermi level are averaged over about 0.1 eV, so beside a steep edge they take in its tail.", "The rest of the states lies in shells that aren't named, such as most elements' outer s, or in no orbital, as between the atoms. Most metals' empty p shells aren't projected on, so their neighbours' counts and shares take in part of that weight.", "The empty d shell of Ca is projected on for the shares, and not for the counts.", "The d shell of Ca is wide enough to take in part of the neighbours' states, so its weight at the Fermi level can be too high.", "These states are calculated without spin–orbit coupling, which would split In 5p and Pt 5d."], "structure": {"cell": {"a": 7.283, "b": 4.389, "c": 8.403}, "sites": [["Ca", "4c", 0.0307, 0.25, 0.1775], ["Pt", "4c", 0.2685, 0.25, 0.8767], ["In", "4c", 0.1487, 0.25, 0.5649]], "relaxed_in": "r²SCAN", "starting_structure": "a measured one from the Crystallography Open Database"}, "values": {"filled_shells": {"Pt 5d": {"electrons_per_atom": 9.3, "centre_eV": -3.11, "lower_mark_eV": -4.1, "upper_mark_eV": -2.2}, "In 5s": {"electrons_per_atom": 1.4, "centre_eV": -5.75, "lower_mark_eV": -8.1, "upper_mark_eV": -1.4}, "In 5p": {"electrons_per_atom": 2.4, "centre_eV": -2.84, "lower_mark_eV": -5.8, "upper_mark_eV": -0.3}}, "states_at_the_fermi_level_per_eV_per_atom": 0.42, "mean_states_per_eV_per_atom_in_ranges_from_the_fermi_level": {"−1.5 to 0 eV": 0.36, "−0.3 to 0 eV": 0.45, "0 to 0.3 eV": 0.42, "0 to 1.5 eV": 0.46}, "shares_at_the_fermi_level_percent": {"In 5p": 44, "Ca 3d": 21, "Pt 5d": 17, "In 5s": 5, "the rest": 14}, "states_at_the_fermi_level_per_eV_per_atom_of_its_element": {"Ca 3d": 0.26, "Pt 5d": 0.21, "In 5s": 0.063, "In 5p": 0.55}}, "ground_state": {"method": "r²SCAN", "program": "our DFT code", "energy_above_hull_meV_per_atom": 0, "magnetic_order": "none"}, "notes_on_the_results": {"notes": ["Within 1.5 eV of the Fermi level the density of states, per eV and atom and averaged over about 0.1 eV, is highest (0.56) at +1.00 eV. Within 1.5 eV of the Fermi level it is lowest (0.25) at −1.35 eV."]}, "run_times": {"this_property": ["Our DFT code, r²SCAN single point with density of states, 2 runs (12 atoms, 200 k-points, 1,080-point k-mesh for the density of states): 19 to 28 s each on 16 vCPUs (AMD EPYC).", "Of these, the runs added for the analysis of the shells used 5.1 vCPU-minutes.", "Of these, the runs added for the analysis of the Fermi level used 7.5 vCPU-minutes."]}}